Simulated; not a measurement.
{"material": "monolayer h-BN on HfTe₂", "family": "monolayer boron nitride on conductors", "design": {"channel": "h-BN", "contact": "HfTe2", "face": null}, "system": "monolayer h-BN on HfTe₂", "channel": "h-BN", "contact": "HfTe₂", "contact_structure": "1T", "contact_face": "(0001)", "method": "One unstrained sheet on a slab of the contact, relaxed in r²SCAN+rVV10 by our DFT code, with 0.1 eV of Gaussian smearing, from a structure that the learned potential PET-MAD had chosen and relaxed. The free sheet's HSE06 band edges, with spin–orbit shifts from r²SCAN in VASP, are placed by the electrostatic potential at the sheet's innermost atoms. The values are the cells' weighted mean.", "check_against_measurements": {"summary": "Against published spectra on nine clean conductors (graphite, and faces of Cu, Ni, Pt, Ir, Rh and Ru, such as those of Fernandez et al.), the hole barriers were all too low, by 0.49 eV on average. The change from one contact to another was 0.40 eV off (root mean square), against 0.93 for predicting no change, or 0.39 against 0.52 without Ni. Rh counts at the upper of its two bands, and Ru at an upper band that was read by eye from a figure of Brugger et al. (2008). With the value that they state, the change is 1.14 eV off, against 1.44. A tenth measured contact gave no result. The other properties, the metallic compounds and the layered conductors but graphite weren't compared. These figures are from single relaxations, with no second start close to the contact.", "properties": {"hole barrier": {"bar": "missed, with an error in a change of 1.14 eV if Ru counts at its source's own value, against a bar of 0.40 and 1.44 for predicting no change, though the least resolved change rests on the 0.40 eV that its upper band gives", "least_change_taken_as_resolved": "0.4 eV"}}}, "known_limit": "A grown sheet's large moiré, with its tightly and loosely bound regions, isn't represented. Free h-BN's calculated conduction edge lies at Γ and near the vacuum level, so it is probably a diffuse state outside the sheet, which a contact would move. It was shifted rigidly all the same. The barrier to the sheet's own band at K is about 0.5 eV higher.", "limits": "This is an ideal, clean and static contact to an undoped sheet, unlike a metal that is evaporated straight onto one. The free sheet's edges are moved rigidly, which leaves out the contact's screening of the gap and the mixing of their states. Barriers read from transistors can be far lower. Only pure Fe, Co and Ni have spin, and no charge density wave is looked for, though a contact's free top layer can relax into one. The sheet can shift one thin slab's work function by up to about 0.3 eV.", "definitions": "The electron barrier is the sheet's conduction edge less the Fermi level, and the hole barrier the Fermi level less its valence edge. The spacing is between the two facing planes of atoms. The work of separation parts the two without letting either relax.", "free_sheet": {"structure": "honeycomb", "lattice_A": [2.499, 2.499], "ionisation_energy_eV": 6.576, "electron_affinity_eV": 0.955}, "values": {"electron_barrier_eV": 3.7, "hole_barrier_eV": 1.921, "work_function_of_slab_underside_eV": 4.871, "vacuum_level_change_on_adding_sheet_eV": -0.169, "rigid_work_of_separation_J_per_m2": 0.243, "spacing_between_outer_planes_A": 3.595}, "cells": [{"contact_thickness": "2 layers", "contact_strains": [0.0105, 0.0105], "area_A2": 167.72, "weight": 0.791, "values": {"electron_barrier_eV": 3.727, "hole_barrier_eV": 1.894, "work_function_of_slab_underside_eV": 4.899, "vacuum_level_change_on_adding_sheet_eV": -0.17, "rigid_work_of_separation_J_per_m2": 0.239, "spacing_between_outer_planes_A": 3.591}, "largest_force_eV_per_A": 0.023, "structure_from_learned_potential": {"cell_A": [[-4.999, 12.987, 0.0], [-8.748, -10.823, 0.0], [0.0, 0.0, 27.817]], "symbols": ["B", "N", "B", "N", "B", "N", "B", "N", "B", "N", "B", "N", "B", "N", "B", "N", "B", "N", "B", "N", "B", "N", "B", "N", "B", "N", "B", "N", "B", "N", "B", "N", "B", "N", "B", "N", "B", "N", "B", "N", "B", "N", "B", "N", "B", "N", "B", "N", "B", "N", "B", "N", "B", "N", "B", "N", "B", "N", "B", "N", "B", "N", "Te", "Te", "Te", "Te", "Te", "Te", "Te", "Te", "Te", "Te", "Te", "Te", "Hf", "Hf", "Hf", "Hf", "Hf", "Hf", "Hf", "Hf", "Hf", "Hf", "Hf", "Hf", "Te", "Te", "Te", "Te", "Te", "Te", "Te", "Te", "Te", "Te", "Te", "Te", "Te", "Te", "Te", "Te", "Te", "Te", "Te", "Te", "Te", "Te", "Te", "Te", "Hf", "Hf", "Hf", "Hf", "Hf", "Hf", "Hf", "Hf", "Hf", "Hf", "Hf", "Hf", "Te", "Te", "Te", "Te", "Te", "Te", "Te", "Te", "Te", "Te", "Te", "Te"], "positions_A": [[-12.696, -1.084, 20.79], [-12.696, 0.358, 20.777], [-13.946, 1.08, 20.789], [-13.947, 2.523, 20.816], [-15.196, 3.246, 20.789], [-15.196, 4.688, 20.788], [-16.445, 5.41, 20.795], [-16.446, 6.853, 20.788], [-17.695, 7.574, 20.791], [-17.696, 9.017, 20.791], [-11.447, 1.08, 20.788], [-11.447, 2.523, 20.786], [-12.696, 3.245, 20.794], [-12.696, 4.687, 20.789], [-13.946, 5.409, 20.791], [-13.947, 6.852, 20.802], [-15.196, 7.575, 20.793], [-15.196, 9.018, 20.802], [-16.446, 9.739, 20.793], [-16.445, 11.182, 20.79], [-10.197, 3.244, 20.794], [-10.198, 4.688, 20.807], [-11.447, 5.41, 20.791], [-11.447, 6.852, 20.788], [-12.697, 7.574, 20.793], [-12.696, 9.017, 20.8], [-13.946, 9.738, 20.793], [-13.946, 11.182, 20.788], [-15.195, 11.903, 20.795], [-15.196, 13.347, 20.812], [-8.948, 5.409, 20.801], [-8.947, 6.852, 20.811], [-10.198, 7.574, 20.796], [-10.197, 9.017, 20.791], [-11.446, 9.739, 20.793], [-11.446, 11.183, 20.79], [-12.696, 11.903, 20.791], [-12.696, 13.346, 20.806], [-13.945, 14.067, 20.801], [-13.945, 15.51, 20.796], [-7.698, 7.574, 20.789], [-7.698, 9.017, 20.778], [-8.948, 9.738, 20.791], [-8.947, 11.182, 20.817], [-10.197, 11.903, 20.795], [-10.196, 13.346, 20.786], [-11.446, 14.068, 20.795], [-11.446, 15.512, 20.798], [-12.696, 16.233, 20.794], [-12.698, 17.675, 20.798], [-5.198, 7.574, 20.796], [-5.198, 9.018, 20.817], [-6.448, 9.739, 20.79], [-6.448, 11.182, 20.781], [-7.697, 11.904, 20.79], [-7.697, 13.347, 20.777], [-8.947, 14.068, 20.788], [-8.948, 15.511, 20.811], [-10.197, 16.233, 20.801], [-10.197, 17.676, 20.808], [-11.448, 18.397, 20.797], [-11.447, 19.841, 20.789], [0.007, 0.004, 17.354], [-2.493, 6.494, 17.348], [-3.117, 2.527, 17.348], [-3.746, -1.44, 17.354], [-4.368, -5.408, 17.349], [-5.618, 9.019, 17.353], [-6.24, 5.05, 17.348], [-6.872, 1.083, 17.348], [-7.496, -2.885, 17.349], [-8.117, -6.85, 17.348], [-9.992, 3.613, 17.348], [-10.619, -0.36, 17.349], [-2.282, 0.358, 15.629], [-4.78, 6.853, 15.625], [-5.406, 2.883, 15.626], [-6.032, -1.085, 15.626], [-6.655, -5.051, 15.623], [-7.903, 9.38, 15.629], [-8.528, 5.411, 15.626], [-9.157, 1.443, 15.626], [-9.781, -2.526, 15.623], [-10.404, -6.496, 15.623], [-12.28, 3.969, 15.626], [-12.906, 0.001, 15.629], [-6.451, 11.187, 13.898], [-3.952, 4.693, 13.895], [-4.575, 0.723, 13.897], [-5.199, -3.243, 13.897], [-10.823, 5.775, 13.896], [-7.075, 7.22, 13.897], [-7.7, 3.25, 13.896], [-8.325, -0.717, 13.896], [-8.95, -4.686, 13.894], [-9.575, -8.657, 13.896], [-11.451, 1.807, 13.897], [-12.076, -2.159, 13.896], [0.0, 0.0, 10.459], [-2.499, 6.494, 10.459], [-3.124, 2.525, 10.459], [-3.749, -1.443, 10.459], [-4.374, -5.411, 10.459], [-5.624, 9.019, 10.459], [-6.249, 5.051, 10.459], [-6.873, 1.082, 10.459], [-7.498, -2.886, 10.459], [-8.123, -6.854, 10.459], [-9.998, 3.608, 10.459], [-10.623, -0.361, 10.459], [-2.291, 0.361, 8.732], [-4.791, 6.854, 8.732], [-5.415, 2.886, 8.732], [-6.04, -1.082, 8.732], [-6.665, -5.051, 8.732], [-7.915, 9.38, 8.732], [-8.54, 5.411, 8.732], [-9.165, 1.443, 8.732], [-9.789, -2.525, 8.732], [-10.414, -6.494, 8.732], [-12.289, 3.968, 8.732], [-12.914, 0.0, 8.732], [-6.457, 11.184, 7.0], [-3.957, 4.69, 7.0], [-4.582, 0.722, 7.0], [-5.207, -3.247, 7.0], [-10.831, 5.772, 7.0], [-7.082, 7.215, 7.0], [-7.707, 3.247, 7.0], [-8.331, -0.722, 7.0], [-8.956, -4.69, 7.0], [-9.581, -8.658, 7.0], [-11.456, 1.804, 7.0], [-12.081, -2.165, 7.0]]}, "structure_after_dft": {"cell_A": [[-4.999, 12.987, 0.0], [-8.748, -10.823, 0.0], [0.0, 0.0, 27.817]], "symbols": ["B", "N", "B", "N", "B", "N", "B", "N", "B", "N", "B", "N", "B", "N", "B", "N", "B", "N", "B", "N", "B", "N", "B", "N", "B", "N", "B", "N", "B", "N", "B", "N", "B", "N", "B", "N", "B", "N", "B", "N", "B", "N", "B", "N", "B", "N", "B", "N", "B", "N", "B", "N", "B", "N", "B", "N", "B", "N", "B", "N", "B", "N", "Te", "Te", "Te", "Te", "Te", "Te", "Te", "Te", "Te", "Te", "Te", "Te", "Hf", "Hf", "Hf", "Hf", "Hf", "Hf", "Hf", "Hf", "Hf", "Hf", "Hf", "Hf", "Te", "Te", "Te", "Te", "Te", "Te", "Te", "Te", "Te", "Te", "Te", "Te", "Te", "Te", "Te", "Te", "Te", "Te", "Te", "Te", "Te", "Te", "Te", "Te", "Hf", "Hf", "Hf", "Hf", "Hf", "Hf", "Hf", "Hf", "Hf", "Hf", "Hf", "Hf", "Te", "Te", "Te", "Te", "Te", "Te", "Te", "Te", "Te", "Te", "Te", "Te"], "positions_A": [[-12.694, -1.082, 20.833], [-12.694, 0.361, 20.824], [-13.943, 1.083, 20.832], [-13.943, 2.526, 20.854], [-15.193, 3.247, 20.832], [-15.193, 4.69, 20.824], [-16.443, 5.412, 20.827], [-16.442, 6.855, 20.822], [-17.692, 7.576, 20.823], [-17.693, 9.02, 20.826], [-11.444, 1.083, 20.826], [-11.444, 2.526, 20.821], [-12.694, 3.247, 20.832], [-12.693, 4.69, 20.825], [-13.943, 5.412, 20.826], [-13.944, 6.855, 20.835], [-15.193, 7.576, 20.829], [-15.193, 9.02, 20.835], [-16.442, 9.741, 20.827], [-16.443, 11.184, 20.825], [-10.194, 3.248, 20.821], [-10.194, 4.691, 20.828], [-11.444, 5.412, 20.822], [-11.444, 6.855, 20.82], [-12.694, 7.576, 20.828], [-12.694, 9.019, 20.835], [-13.943, 9.741, 20.828], [-13.943, 11.184, 20.821], [-15.193, 11.906, 20.827], [-15.193, 13.349, 20.842], [-8.944, 5.412, 20.83], [-8.944, 6.855, 20.842], [-10.194, 7.576, 20.827], [-10.194, 9.02, 20.824], [-11.444, 9.741, 20.826], [-11.444, 11.184, 20.825], [-12.694, 11.905, 20.822], [-12.694, 13.348, 20.829], [-13.944, 14.07, 20.829], [-13.943, 15.513, 20.821], [-7.695, 7.576, 20.827], [-7.694, 9.02, 20.824], [-8.944, 9.741, 20.833], [-8.944, 11.184, 20.855], [-10.194, 11.905, 20.832], [-10.194, 13.348, 20.821], [-11.444, 14.07, 20.821], [-11.444, 15.513, 20.822], [-12.694, 16.235, 20.818], [-12.694, 17.678, 20.822], [-5.195, 7.577, 20.833], [-5.195, 9.02, 20.855], [-6.444, 9.741, 20.832], [-6.445, 11.184, 20.824], [-7.695, 11.905, 20.832], [-7.695, 13.348, 20.824], [-8.944, 14.07, 20.826], [-8.945, 15.513, 20.842], [-10.194, 16.234, 20.83], [-10.194, 17.677, 20.83], [-11.443, 18.399, 20.822], [-11.444, 19.842, 20.822], [0.006, -0.0, 17.236], [-2.496, 6.494, 17.237], [-3.119, 2.528, 17.238], [-3.745, -1.44, 17.237], [-4.373, -5.413, 17.239], [-5.621, 9.019, 17.237], [-6.246, 5.052, 17.237], [-6.867, 1.084, 17.237], [-7.494, -2.884, 17.237], [-8.118, -6.855, 17.237], [-9.993, 3.607, 17.237], [-10.616, -0.362, 17.239], [-2.285, 0.363, 15.51], [-4.788, 6.854, 15.51], [-5.411, 2.888, 15.509], [-6.036, -1.08, 15.509], [-6.662, -5.049, 15.511], [-7.913, 9.381, 15.512], [-8.537, 5.412, 15.51], [-9.159, 1.443, 15.51], [-9.786, -2.526, 15.511], [-10.409, -6.493, 15.51], [-12.283, 3.968, 15.509], [-12.909, -0.001, 15.511], [-6.453, 11.184, 13.786], [-3.953, 4.691, 13.785], [-4.576, 0.724, 13.785], [-5.204, -3.245, 13.786], [-10.827, 5.773, 13.785], [-7.08, 7.217, 13.786], [-7.702, 3.248, 13.785], [-8.327, -0.722, 13.785], [-8.952, -4.689, 13.785], [-9.576, -8.657, 13.785], [-11.451, 1.802, 13.786], [-12.077, -2.165, 13.785], [0.0, 0.0, 10.51], [-2.499, 6.494, 10.51], [-3.124, 2.525, 10.51], [-3.749, -1.443, 10.51], [-4.374, -5.411, 10.51], [-5.624, 9.019, 10.51], [-6.249, 5.051, 10.51], [-6.873, 1.082, 10.51], [-7.498, -2.886, 10.51], [-8.123, -6.854, 10.51], [-9.998, 3.608, 10.51], [-10.623, -0.361, 10.51], [-2.291, 0.361, 8.786], [-4.791, 6.854, 8.786], [-5.415, 2.886, 8.786], [-6.04, -1.082, 8.786], [-6.665, -5.051, 8.786], [-7.915, 9.38, 8.786], [-8.54, 5.411, 8.786], [-9.165, 1.443, 8.786], [-9.789, -2.525, 8.786], [-10.414, -6.494, 8.786], [-12.289, 3.968, 8.786], [-12.914, 0.0, 8.786], [-6.457, 11.184, 7.057], [-3.957, 4.69, 7.057], [-4.582, 0.722, 7.057], [-5.207, -3.247, 7.057], [-10.831, 5.772, 7.057], [-7.082, 7.215, 7.057], [-7.707, 3.247, 7.057], [-8.331, -0.722, 7.057], [-8.956, -4.69, 7.057], [-9.581, -8.658, 7.057], [-11.456, 1.804, 7.057], [-12.081, -2.165, 7.057]]}}, {"contact_thickness": "2 layers", "contact_strains": [-0.0397, -0.0397], "area_A2": 37.87, "weight": 0.209, "values": {"electron_barrier_eV": 3.599, "hole_barrier_eV": 2.022, "work_function_of_slab_underside_eV": 4.768, "vacuum_level_change_on_adding_sheet_eV": -0.166, "rigid_work_of_separation_J_per_m2": 0.256, "spacing_between_outer_planes_A": 3.607}, "largest_force_eV_per_A": 0.008, "structure_from_learned_potential": {"cell_A": [[-1.25, 6.494, 0.0], [-4.999, -4.329, 0.0], [0.0, 0.0, 28.249]], "symbols": ["B", "N", "B", "N", "B", "N", "B", "N", "B", "N", "B", "N", "B", "N", "Te", "Te", "Te", "Hf", "Hf", "Hf", "Te", "Te", "Te", "Te", "Te", "Te", "Hf", "Hf", "Hf", "Te", "Te", "Te"], "positions_A": [[-8.244, -1.403, 21.228], [-8.245, 0.04, 21.224], [-9.494, 0.763, 21.23], [-9.494, 2.206, 21.245], [-6.995, 0.761, 21.222], [-6.995, 2.204, 21.249], [-8.244, 2.927, 21.244], [-8.244, 4.37, 21.245], [-4.496, 0.762, 21.221], [-4.496, 2.206, 21.222], [-5.746, 2.926, 21.232], [-5.744, 4.37, 21.227], [-6.994, 5.091, 21.221], [-6.995, 6.534, 21.206], [0.035, 0.029, 17.752], [-2.469, 2.92, 17.752], [-3.72, -0.692, 17.754], [-2.05, 0.746, 15.941], [-4.55, 3.634, 15.934], [-5.799, 0.025, 15.935], [-2.886, 5.082, 14.114], [-4.135, 1.473, 14.114], [-5.388, -2.136, 14.114], [0.0, 0.0, 10.635], [-2.499, 2.886, 10.635], [-3.749, -0.722, 10.635], [-2.083, 0.722, 8.816], [-4.582, 3.608, 8.816], [-5.832, 0.0, 8.816], [-2.916, 5.051, 7.0], [-4.166, 1.443, 7.0], [-5.415, -2.165, 7.0]]}, "structure_after_dft": {"cell_A": [[-1.25, 6.494, 0.0], [-4.999, -4.329, 0.0], [0.0, 0.0, 28.249]], "symbols": ["B", "N", "B", "N", "B", "N", "B", "N", "B", "N", "B", "N", "B", "N", "Te", "Te", "Te", "Hf", "Hf", "Hf", "Te", "Te", "Te", "Te", "Te", "Te", "Hf", "Hf", "Hf", "Te", "Te", "Te"], "positions_A": [[-8.232, -1.4, 21.229], [-8.232, 0.043, 21.226], [-9.482, 0.765, 21.23], [-9.482, 2.208, 21.246], [-6.983, 0.765, 21.229], [-6.983, 2.208, 21.251], [-8.232, 2.929, 21.249], [-8.232, 4.372, 21.248], [-4.483, 0.764, 21.227], [-4.483, 2.208, 21.225], [-5.733, 2.929, 21.232], [-5.733, 4.372, 21.227], [-6.983, 5.093, 21.229], [-6.983, 6.537, 21.218], [0.002, 0.01, 17.626], [-2.502, 2.898, 17.626], [-3.75, -0.713, 17.627], [-2.083, 0.731, 15.814], [-4.583, 3.618, 15.81], [-5.832, 0.009, 15.812], [-2.916, 5.061, 14.004], [-4.165, 1.452, 14.004], [-5.417, -2.155, 14.004], [0.0, 0.0, 10.73], [-2.499, 2.886, 10.73], [-3.749, -0.722, 10.73], [-2.083, 0.722, 8.923], [-4.582, 3.608, 8.923], [-5.832, 0.0, 8.923], [-2.916, 5.051, 7.108], [-4.166, 1.443, 7.108], [-5.415, -2.165, 7.108]]}}], "run_times": ["starting structure from the learned potential PET-MAD, 2 runs (32 to 134 atoms): 25 to 47 s each on 16 vCPUs (AMD EPYC, Intel Xeon).", "r²SCAN+rVV10 relaxation in our DFT code (134 atoms): 382 s on 60 vCPUs (AMD EPYC).", "r²SCAN+rVV10 single point in our DFT code (134 atoms): 249 s on 60 vCPUs (AMD EPYC).", "r²SCAN+rVV10 single points on the whole and its two parts in our DFT code (134 atoms): 397 s on 60 vCPUs (Intel Xeon).", "r²SCAN+rVV10 relaxation in our DFT code (32 atoms): 120 s on 16 vCPUs (AMD EPYC).", "r²SCAN+rVV10 single point in our DFT code (32 atoms): 70 s on 16 vCPUs (AMD EPYC).", "r²SCAN+rVV10 single points on the whole and its two parts in our DFT code (32 atoms): 52 s on 16 vCPUs (AMD EPYC)."]}